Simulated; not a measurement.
{"material": "amorphous Sc₂O₃ on GaAs", "family": "amorphous insulators on silicon, germanium and other cubic channels", "design": {"channel": "GaAs", "host": "Sc", "guest": "Sc", "share": 0.3, "nitrogen": 0}, "what": "band alignment of amorphous Sc₂O₃ and GaAs(001), as the mean of 10 stacks", "method": "A stack is periodic, with two abrupt interfaces on GaAs(001), and has no native oxide, interlayer or hydrogen. No fixed charge is added. Both of the channel's faces end in Ga. The insulator has just enough extra anions to take the electrons of the faces' cut bonds. The insulator was melted and quenched between the faces by the learned potential PET-MAD, with every mass set to 25 u, under restraints that keep the channel whole, its back bonds free of anions, the anions apart and the film unpolarised. Then r²SCAN relaxed it for up to about eight steps at one k-point, with the channel's inner planes held, and lined up the two sides by the potentials at their atoms. The insulator's edges are medians over 5 cells of the glass alone, which PET-MAD quenched and r²SCAN relaxed. They are from PBE0 with 1/ε∞ of exact exchange, in one snapshot of PET-MAD's zero-point and 300 K vibrations. The channel's edges are HSE06's at r²SCAN's lattice, with the valence edge raised as spin–orbit coupling raises r²SCAN's. The code is our DFT code, but for the channel's lattice and spin–orbit shift and the glass's ε∞, which are VASP's. VASP is version 6.6.1, in our patched build r9 for the channel, and our patched build r10 for the permittivity. Stacks and cells of the glass are tested by their structures, with limits of our own, and those that fail are left out of the means. A stack fails if no chain of bonds leads through its insulator, if it holds a molecule of N₂, or if it partly crystallised. A cell of the glass fails for either of the last two reasons, and also counts as partly crystallised if neighbouring cations' bond-order vectors q₆ overlap by over 0.5 on average. One with a bond between two anions is also run in r²SCAN on 2×2×2 k-points, and fails unless it has a gap of at least 0.5 eV there. Any that fail several tests are counted under only one. The method's own check against measurements was made without these tests. In 1 of the 5 cells of the glass that count, the conduction edge passes over a different number of empty levels in the snapshot than at rest, so its shift with the vibrations is partly a change of level. PET-MAD gives forces in two ways, as the gradient of its energy and by a quicker direct prediction, which needn't agree with it. The glass alone was quenched with the gradient. The stacks, and the glasses in the method's own check against measurements, were quenched with the direct forces. On average, the middles of the stacks' films are 88% as dense as the glass. The optical permittivity is from r²SCAN in VASP.", "check_against_measurements": {"summary": "This method failed its check, against internal photoemission from one group on 12 channels and photoemission from seven groups on silicon. Between channels, a change in the insulator's conduction edge over the channel's valence edge was 0.68 eV off (root mean square), where 0.5 was allowed and predicting no change gives 0.70. A change of insulator was 0.69 eV off for electrons, against 0.64, and 0.87 for holes, against 0.92. Without silica, both were about twice as far off as predicting no change. Against internal photoemission, the conduction edges of insulators other than silica lay 0.5 eV too low on silicon, on average, and 0.5 eV too high on germanium. Barriers for holes were 0.7 eV too high on average, and Al₂O₃'s and HfO₂'s on silicon 0.9 to 2.3 eV too high. Nine of the alloy channels weren't compared, SiGe among them. The channel's gap, which the barrier for electrons subtracts, is unchecked, as are the density, the permittivity and the bonds.", "properties": {}}, "caveats": ["The potential feels no long-range field, and it sets where the ions near the interface end up, and so the interface's dipole. Melting eight pairs again in r²SCAN moved their mean barriers by up to 0.7 eV, and the standard errors leave that out.", "A stack has a gap if r²SCAN gives it over 0.3 eV at its one k-point. The others are averaged in, and the mean is unsound if they are the majority.", "By our own rule, a cell is partly crystallised if its cations' strongest Bragg peak is over half a perfect crystal's. Glassy ones have 0.15 to 0.4 of it, and some lie between.", "The hybrid's gaps of these glasses can miss those of real films by about 2 eV either way. Silica's is 9.9 eV against a measured 8.9 (Afanas'ev and Stesmans, 2000)."], "percent_of_stacks_with_a_gap": 100.0, "channel_gap_ev": 1.231, "values": {"electron_barrier_ev": 1.987, "hole_barrier_ev": 2.583, "insulator_gap_ev": 5.801, "density_g_cm3": 3.718, "optical_permittivity": 4.258}, "standard_errors_of_sampling": {"electron_barrier_ev": 0.127, "hole_barrier_ev": 0.097, "insulator_gap_ev": 0.154, "density_g_cm3": 0.042, "optical_permittivity": 0.049}, "standard_deviation_between_stacks_ev": 0.226, "with_the_glass_edges_from": {"r2scan": {"electron_barrier_ev": 1.402, "hole_barrier_ev": 1.686}, "hse06": {"electron_barrier_ev": 1.898, "hole_barrier_ev": 2.354}, "dielectric_dependent_pbe0_at_rest": {"electron_barrier_ev": 2.222, "hole_barrier_ev": 2.677}}, "tests_of_the_structures": {"stacks": {"calculated": 10, "passed": 10}, "cells_of_the_glass": {"calculated": 6, "passed": 5, "partly_crystallised": 1}}, "definitions": "The barrier for holes is the channel's valence edge less the insulator's, and that for electrons is the insulator's conduction edge less the channel's. By our own rule, the glass's valence edge passes over one filled level for every 20 anions, which in oxides usually puts it 0.2 to 0.7 eV under the highest, and with nitrogen can put it further. Its conduction edge passes over up to as many empty levels that are spread over fewer than ten atoms.", "run_times": ["r²SCAN and HSE06 on the channel's crystal in our DFT code (8 atoms): 46 s on 16 vCPUs (Intel Xeon).", "melt and quench of the insulator on the channel with PET-MAD, 10 runs (235 atoms): 1,271 to 2,011 s each on 16 vCPUs (AMD EPYC).", "r²SCAN relaxation of the stack in our DFT code, 10 runs (235 atoms): 211 to 607 s each on 16 vCPUs (AMD EPYC, Intel Xeon).", "melt, quench and vibrations of the glass with PET-MAD, on its energy's gradient, 6 runs (105 atoms): 5,042 to 5,521 s each on 4 vCPUs (AMD EPYC).", "r²SCAN relaxation of the glass in our DFT code, 6 runs (105 atoms): 100 to 505 s each on 16 vCPUs (AMD EPYC, Intel Xeon).", "levels of the glass in our DFT code, once with HSE06 and twice with dielectric-dependent PBE0, 6 runs (105 atoms): 187 to 273 s each on 16 vCPUs (AMD EPYC)."]}